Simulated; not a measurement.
{"material": "amorphous SiO₂/largely crystalline HfO₂ with an oxide layer of 75% Ce and 25% Sr", "family": "dipole layers between amorphous silica and largely crystalline hafnia", "design": {"dopant": "Sr", "codopant": "Ce", "share": 75}, "added_cations_1e14_per_cm2": {"Ce": 5.44, "Sr": 1.81}, "method": "Learned potentials made this structure. NEP89 quenched the two films, and PET-MAD relaxed them, and then, with every mass set to 25 u, melted the middle of the stack at 5000 K, held it at 3200 K for 4.5 ps, cooled it to 1400 K in 9 ps and then to 100 K, and relaxed it. r²SCAN at 500 eV (PAW, Γ point, dipole correction) then relaxed it for up to 12 steps, towards 0.12 eV/Å. Atoms tagged 0 stayed where the potentials put them, and those tagged 2 moved as one body. The undoped stacks' and crystalline oxides' values were calculated beforehand in the DFT code, with the same PAW files. A threshold shift is the vacuum step of a blank, which is the same stack with a layer of HfO₂, less this stack's.", "check_against_measurements": "This method missed its check: for six elements, differences between mean shifts were 0.32 V off, where 0.25 was allowed and predicting no change gives 0.44. That supports a large change's direction, and not its size. The other quantities are unchecked. No measured shift was compared for Ce. Measured with Sr alone, in other stacks: the most negative of five caps of unknown dose (Kirsch et al., Applied Physics Letters, 2008), whose shifts were 0.25 to 0.6 V in size (Sivasubramani et al., VLSI Symposium 2007).", "limits": "There is no silicon channel, gate metal or fixed charge, and the layer was put at the interface by hand. The potentials have no explicit long-range electrostatics. PET-MAD's energies favour large dipoles more than r²SCAN's do, so it probably exaggerates differences between layers. The slab's free faces can set its gap. The melt's height is fixed by an assumed volume for each oxide, which the added thickness mostly repeats.", "note": "This is one small glass. Its step scatters from glass to glass by 0.6 to 1.2 V, depending on the layer, so only the mean of many is a prediction. A state's shares are as the DFT code divides it among the atoms, and another division would give other shares.", "zero_of_the_shifts": "The blank only adds HfO₂ to HfO₂, which should shift nothing, yet its vacuum step lies 0.26 ± 0.05 V from that of the stack with no layer, for an unknown cause. So the zero of these shifts is unsure by about that much, and those from the blank were mostly more negative than the measured ones.", "threshold_shift_of_all_cells_V": {"mean": -0.599, "standard_error": 0.063, "cells": 122, "mean_from_the_stack_with_no_layer": -0.347}, "r2SCAN": {"vacuum_step_hafnia_less_silica_eV": -0.856, "slab_gap_eV": 1.501, "highest_filled_state_shares": {"O": 0.95, "Si": 0.0, "Hf": 0.05, "Ce": 0.0, "Sr": 0.0}, "lowest_empty_state_shares": {"O": 0.04, "Si": 0.0, "Hf": 0.0, "Ce": 0.96, "Sr": 0.0}, "threshold_shift_V": -0.483, "largest_force_left_eV_per_angstrom": 0.11, "dopants": {"Ce": {"effective_coordination_number": 4.94, "oxygen_bond_angstrom": 2.212, "share_of_its_oxygens_on_Si": 0.59, "share_of_its_oxygens_on_Hf": 0.48}, "Sr": {"effective_coordination_number": 6.03, "oxygen_bond_angstrom": 2.516, "share_of_its_oxygens_on_Si": 0.46, "share_of_its_oxygens_on_Hf": 0.54}}, "Si_O_Si_bridges": 39, "oxygens_on_one_Si": 18, "O_O_bonds": 0}, "structure_from_the_learned_potentials": {"cell_angstrom": [10.5, 10.5, 30.0], "elements": "O Si O O O O Si O O O Si O O O Si O O Si O Si O Si O O O Si O Si Si O Si Si O O O O Si O O O O O Si O O O O O Si Si Si Si O O O O O O O O Si O O Si Si Si O O Si O Si O Hf O O O Hf Hf Hf O O O Hf Hf O O O Hf Hf O O Hf O O O O Hf O O Hf Hf Hf O O O O O O Hf O Hf O O O O O Hf O Hf Hf O Hf O Hf O O O O O O Hf O Hf O O O O O Hf Hf O O O O Ce Sr O Sr Ce O O O O O O Ce Ce O O O O Ce O Ce O O", "tags": "1010111101100101101110101000101111011100001000010010101001000001011011002222222111221221121211111221122211222111212121212121212122112212121112111111111111111111111111", "positions_angstrom": [[6.655, 1.929, 13.767], [9.276, 6.598, 9.116], [1.436, 2.494, 11.35], [2.996, 5.014, 5.399], [8.127, 1.834, 11.502], [5.05, 10.279, 14.002], [9.981, 8.132, 16.232], [10.286, 10.331, 12.816], [1.563, 6.036, 7.13], [8.907, 6.093, 10.587], [10.122, 4.333, 13.855], [9.256, 2.443, 7.683], [2.486, 1.594, 9.123], [6.881, 1.18, 18.608], [8.118, 1.306, 7.572], [10.156, 1.248, 9.83], [2.456, 1.938, 15.108], [5.619, 5.34, 8.67], [1.818, 10.404, 11.029], [2.994, 9.298, 10.714], [9.068, 3.1, 13.587], [3.418, 9.474, 7.653], [2.474, 10.24, 13.637], [8.483, 7.932, 8.597], [3.613, 7.973, 14.332], [4.455, 5.193, 6.102], [5.246, 6.572, 5.739], [1.819, 4.564, 6.466], [6.499, 0.363, 14.274], [4.248, 5.209, 7.76], [3.819, 9.36, 13.506], [1.082, 2.195, 9.825], [9.252, 8.598, 14.863], [1.027, 7.813, 15.834], [0.328, 7.123, 9.062], [7.002, 6.522, 12.258], [9.219, 9.971, 13.988], [9.417, 7.945, 12.252], [0.644, 3.569, 8.97], [4.739, 2.2, 7.816], [10.146, 8.079, 6.688], [4.772, 8.794, 7.077], [8.622, 6.561, 12.143], [6.522, 4.073, 8.151], [7.016, 1.912, 6.538], [3.622, 9.763, 9.256], [6.17, 6.789, 8.198], [8.565, 9.921, 10.451], [5.922, 2.996, 7.06], [5.887, 7.631, 6.824], [8.496, 0.991, 10.198], [8.675, 8.676, 7.172], [10.415, 4.489, 15.519], [8.685, 10.321, 7.221], [1.07, 4.096, 13.279], [0.257, 4.085, 6.363], [2.465, 3.141, 6.987], [9.285, 6.796, 16.859], [2.119, 8.528, 7.506], [7.323, 1.287, 8.987], [10.026, 3.853, 7.817], [3.101, 0.407, 6.92], [5.366, 3.873, 5.8], [5.977, 5.27, 11.923], [0.922, 7.451, 7.569], [7.691, 2.72, 12.775], [6.947, 3.979, 12.129], [9.201, 5.213, 8.217], [1.361, 4.49, 16.433], [5.504, 5.329, 10.305], [3.167, 1.871, 7.668], [7.318, 8.254, 6.334], [9.701, 2.592, 23.072], [8.346, 9.596, 24.532], [3.095, 6.092, 24.542], [8.346, 6.092, 24.533], [9.714, 6.091, 23.065], [7.044, 4.34, 24.171], [9.713, 9.594, 23.063], [9.441, 6.023, 20.963], [6.781, 7.559, 18.719], [9.478, 7.904, 19.283], [1.799, 7.842, 24.172], [7.051, 7.843, 24.163], [1.701, 6.008, 20.482], [8.287, 0.856, 22.582], [5.896, 2.594, 24.6], [2.9, 1.376, 16.989], [7.868, 7.838, 20.458], [3.037, 4.335, 22.591], [3.307, 9.855, 16.815], [1.791, 0.844, 24.179], [1.468, 0.816, 18.641], [1.479, 8.009, 18.801], [6.863, 5.991, 20.675], [1.683, 2.822, 20.258], [7.963, 0.851, 20.48], [0.643, 2.592, 24.601], [5.566, 4.34, 22.787], [5.462, 2.643, 19.119], [2.95, 4.376, 20.551], [4.461, 6.093, 23.069], [0.318, 4.34, 22.789], [5.906, 6.098, 24.592], [9.927, 9.426, 17.247], [9.462, 2.629, 20.82], [3.05, 7.845, 22.587], [5.565, 0.846, 22.787], [4.449, 2.594, 23.078], [1.637, 9.668, 20.697], [2.842, 0.837, 20.444], [4.212, 6.177, 20.911], [5.907, 9.591, 24.593], [4.099, 9.622, 20.854], [5.576, 7.844, 22.775], [9.229, 2.72, 17.286], [7.044, 0.845, 24.17], [6.94, 9.637, 20.468], [4.461, 9.594, 23.071], [0.166, 9.595, 19.292], [3.087, 2.595, 24.56], [2.89, 7.935, 20.424], [8.288, 4.334, 22.583], [8.107, 4.367, 20.484], [0.654, 6.096, 24.596], [4.034, 7.621, 18.764], [3.095, 9.596, 24.543], [6.863, 2.662, 20.664], [0.317, 0.847, 22.788], [3.036, 0.856, 22.592], [5.453, 6.102, 19.05], [6.844, 4.354, 18.644], [1.793, 4.34, 24.178], [8.338, 2.594, 24.551], [4.965, 5.929, 16.89], [0.328, 7.843, 22.779], [6.986, 4.315, 15.522], [8.301, 7.845, 22.578], [0.104, 2.544, 18.971], [0.196, 6.313, 19.207], [9.45, 9.731, 20.978], [0.653, 9.59, 24.594], [4.192, 2.562, 20.948], [2.613, 4.992, 15.519], [0.029, 9.185, 10.921], [2.532, 6.126, 12.844], [9.335, 5.63, 13.281], [5.49, 9.627, 18.397], [8.352, 4.816, 16.907], [1.476, 3.082, 17.309], [4.75, 5.188, 12.959], [2.09, 7.944, 10.866], [9.641, 4.51, 18.968], [4.229, 4.33, 19.047], [4.058, 1.118, 18.859], [1.429, 1.516, 13.286], [4.811, 4.338, 15.545], [6.712, 0.231, 15.879], [4.571, 2.633, 16.918], [7.677, 10.078, 13.48], [1.266, 5.603, 17.608], [2.934, 7.714, 16.622], [9.595, 0.699, 15.016], [8.524, 0.802, 16.881], [9.457, 0.809, 19.026], [4.119, 9.176, 11.886]]}, "structure_after_r2SCAN": {"cell_angstrom": [10.5, 10.5, 30.0], "elements": "O Si O O O O Si O O O Si O O O Si O O Si O Si O Si O O O Si O Si Si O Si Si O O O O Si O O O O O Si O O O O O Si Si Si Si O O O O O O O O Si O O Si Si Si O O Si O Si O Hf O O O Hf Hf Hf O O O Hf Hf O O O Hf Hf O O Hf O O O O Hf O O Hf Hf Hf O O O O O O Hf O Hf O O O O O Hf O Hf Hf O Hf O Hf O O O O O O Hf O Hf O O O O O Hf Hf O O O O Ce Sr O Sr Ce O O O O O O Ce Ce O O O O Ce O Ce O O", "tags": "1010111101100101101110101000101111011100001000010010101001000001011011002222222111221221121211111221122211222111212121212121212122112212121112111111111111111111111111", "positions_angstrom": [[6.919, 2.305, 13.788], [9.276, 6.598, 9.116], [1.387, 2.65, 11.334], [2.996, 5.014, 5.399], [8.222, 2.088, 11.451], [4.974, 10.967, 13.788], [10.048, 8.86, 16.075], [10.194, 10.475, 12.637], [1.563, 6.036, 7.13], [8.885, 6.173, 10.603], [10.157, 4.921, 13.641], [9.256, 2.443, 7.683], [2.486, 1.594, 9.123], [6.923, 2.085, 18.234], [8.118, 1.306, 7.572], [10.148, 1.273, 9.818], [2.041, 2.43, 14.974], [5.619, 5.34, 8.67], [1.728, 10.557, 10.918], [2.936, 9.482, 10.699], [9.3, 3.503, 13.406], [3.418, 9.474, 7.653], [2.414, 10.633, 13.568], [8.483, 7.932, 8.597], [3.802, 8.518, 14.311], [4.455, 5.193, 6.102], [5.246, 6.572, 5.739], [1.819, 4.564, 6.466], [6.49, 0.756, 14.147], [4.248, 5.209, 7.76], [3.822, 9.881, 13.43], [1.089, 2.207, 9.83], [9.103, 8.975, 14.765], [1.064, 8.673, 15.548], [0.328, 7.123, 9.062], [6.854, 6.847, 12.037], [9.061, 10.248, 13.766], [9.317, 8.171, 12.149], [0.644, 3.569, 8.97], [4.739, 2.2, 7.816], [10.146, 8.079, 6.688], [4.772, 8.794, 7.077], [8.475, 6.833, 12.06], [6.522, 4.073, 8.151], [7.016, 1.912, 6.538], [3.622, 9.763, 9.256], [6.17, 6.789, 8.198], [8.472, 10.039, 10.479], [5.922, 2.996, 7.06], [5.887, 7.631, 6.824], [8.483, 1.101, 10.209], [8.675, 8.676, 7.172], [10.546, 5.206, 15.266], [8.685, 10.321, 7.221], [0.977, 4.95, 12.822], [0.257, 4.085, 6.363], [2.465, 3.141, 6.987], [9.565, 7.525, 16.894], [2.119, 8.528, 7.506], [7.323, 1.287, 8.987], [10.026, 3.853, 7.817], [3.101, 0.407, 6.92], [5.366, 3.873, 5.8], [5.978, 5.472, 11.842], [0.922, 7.451, 7.569], [7.872, 3.055, 12.7], [7.045, 4.272, 12.075], [9.201, 5.213, 8.217], [1.469, 5.288, 16.184], [5.436, 5.359, 10.28], [3.167, 1.871, 7.668], [7.318, 8.254, 6.334], [9.722, 3.514, 22.732], [8.367, 10.518, 24.192], [3.116, 7.014, 24.202], [8.366, 7.014, 24.193], [9.734, 7.013, 22.725], [7.065, 5.262, 23.831], [9.734, 10.516, 22.723], [9.467, 6.875, 20.595], [6.828, 8.422, 18.395], [9.529, 8.824, 19.093], [1.82, 8.764, 23.832], [7.071, 8.765, 23.823], [1.734, 6.887, 20.102], [8.308, 1.778, 22.242], [5.917, 3.516, 24.26], [2.888, 2.097, 16.743], [7.862, 8.706, 20.143], [3.058, 5.257, 22.251], [3.366, 10.637, 16.587], [1.812, 1.766, 23.839], [1.504, 1.659, 18.349], [1.497, 8.89, 18.466], [6.879, 6.853, 20.362], [1.711, 3.697, 19.942], [8.015, 1.741, 20.147], [0.664, 3.514, 24.261], [5.587, 5.262, 22.447], [5.491, 3.514, 18.842], [2.97, 5.267, 20.206], [4.482, 7.015, 22.729], [0.338, 5.262, 22.449], [5.926, 7.02, 24.252], [9.918, 10.234, 16.961], [9.486, 3.519, 20.47], [3.07, 8.767, 22.247], [5.586, 1.768, 22.447], [4.47, 3.516, 22.738], [1.67, 10.537, 20.391], [2.879, 1.707, 20.147], [4.24, 7.053, 20.576], [5.927, 10.513, 24.253], [4.133, 10.515, 20.526], [5.597, 8.766, 22.435], [9.302, 3.515, 16.887], [7.065, 1.767, 23.83], [6.993, 10.533, 20.111], [4.481, 10.516, 22.731], [0.195, 10.493, 18.996], [3.108, 3.517, 24.22], [2.903, 8.813, 20.107], [8.309, 5.256, 22.243], [8.147, 5.248, 20.148], [0.675, 7.018, 24.256], [4.079, 8.494, 18.473], [3.116, 10.518, 24.203], [6.889, 3.544, 20.344], [0.338, 1.769, 22.448], [3.057, 1.778, 22.252], [5.495, 6.97, 18.745], [6.913, 5.224, 18.307], [1.813, 5.262, 23.838], [8.358, 3.516, 24.211], [5.03, 6.809, 16.62], [0.349, 8.765, 22.438], [7.034, 4.89, 15.325], [8.322, 8.767, 22.238], [0.145, 3.396, 18.652], [0.191, 7.199, 18.832], [9.505, 10.738, 20.661], [0.674, 10.512, 24.254], [4.227, 3.476, 20.616], [2.682, 5.658, 15.175], [-0.029, 9.303, 10.761], [2.642, 6.606, 12.724], [8.978, 6.0, 13.36], [5.536, 10.484, 18.054], [8.447, 5.554, 16.583], [1.568, 3.939, 17.104], [4.794, 5.435, 12.924], [2.07, 8.116, 10.857], [9.709, 5.343, 18.594], [4.274, 5.192, 18.687], [4.112, 1.988, 18.574], [1.108, 1.741, 13.246], [4.875, 5.146, 15.346], [6.717, 0.576, 15.745], [4.526, 3.361, 16.498], [7.51, 10.332, 13.288], [1.48, 6.48, 17.284], [2.958, 8.458, 16.436], [9.452, 1.092, 14.646], [8.478, 1.602, 16.545], [9.476, 1.682, 18.647], [4.071, 9.5, 11.853]]}, "run_times": ["melt and quench of 2 cells with the learned potential PET-MAD, 64 runs (166 atoms): 2,033 to 5,588 s each on 4 vCPUs (AMD EPYC, Intel Xeon).", "r²SCAN relaxation, 128 runs (166 atoms): 487 to 14,001 s each on 16 vCPUs (AMD EPYC, Intel Xeon).", "HSE06 single point, 4 runs (166 atoms): 531 to 1,068 s each on 16 vCPUs (AMD EPYC, Intel Xeon)."]}